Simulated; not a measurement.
{"material": "amorphous SiO₂/largely crystalline HfO₂ with an oxide layer of 50% Ga and 50% Ta", "family": "dipole layers between amorphous silica and largely crystalline hafnia", "design": {"dopant": "Ta", "codopant": "Ga", "share": 50}, "added_cations_1e14_per_cm2": {"Ga": 3.63, "Ta": 3.63}, "method": "Learned potentials made this structure. NEP89 quenched the two films, and PET-MAD relaxed them, and then, with every mass set to 25 u, melted the middle of the stack at 5000 K, held it at 3200 K for 4.5 ps, cooled it to 1400 K in 9 ps and then to 100 K, and relaxed it. r²SCAN at 500 eV (PAW, Γ point, dipole correction) then relaxed it for up to 12 steps, towards 0.12 eV/Å. Atoms tagged 0 stayed where the potentials put them, and those tagged 2 moved as one body. The undoped stacks' and crystalline oxides' values were calculated beforehand in the DFT code, with the same PAW files. A threshold shift is the vacuum step of a blank, which is the same stack with a layer of HfO₂, less this stack's.", "check_against_measurements": "This method missed its check: for six elements, differences between mean shifts were 0.32 V off, where 0.25 was allowed and predicting no change gives 0.44. That supports a large change's direction, and not its size. The other quantities are unchecked. No measured shift was compared for Ga.", "limits": "There is no silicon channel, gate metal or fixed charge, and the layer was put at the interface by hand. The potentials have no explicit long-range electrostatics. PET-MAD's energies favour large dipoles more than r²SCAN's do, so it probably exaggerates differences between layers. The slab's free faces can set its gap. The melt's height is fixed by an assumed volume for each oxide, which the added thickness mostly repeats.", "note": "This is one small glass. Its step scatters from glass to glass by 0.6 to 1.2 V, depending on the layer, so only the mean of many is a prediction. A state's shares are as the DFT code divides it among the atoms, and another division would give other shares.", "zero_of_the_shifts": "The blank only adds HfO₂ to HfO₂, which should shift nothing, yet its vacuum step lies 0.26 ± 0.05 V from that of the stack with no layer, for an unknown cause. So the zero of these shifts is unsure by about that much, and those from the blank were mostly more negative than the measured ones.", "threshold_shift_of_all_cells_V": {"mean": 0.022, "standard_error": 0.058, "cells": 127, "mean_from_the_stack_with_no_layer": 0.29}, "r2SCAN": {"vacuum_step_hafnia_less_silica_eV": -2.103, "slab_gap_eV": 4.009, "highest_filled_state_shares": {"O": 0.96, "Si": 0.04, "Hf": 0.0, "Ta": 0.0, "Ga": 0.0}, "lowest_empty_state_shares": {"O": 0.4, "Si": 0.0, "Hf": 0.56, "Ta": 0.02, "Ga": 0.02}, "threshold_shift_V": 0.248, "largest_force_left_eV_per_angstrom": 0.08, "dopants": {"Ga": {"effective_coordination_number": 3.81, "oxygen_bond_angstrom": 1.829, "share_of_its_oxygens_on_Si": 0.38, "share_of_its_oxygens_on_Hf": 0.38}, "Ta": {"effective_coordination_number": 4.69, "oxygen_bond_angstrom": 1.916, "share_of_its_oxygens_on_Si": 0.44, "share_of_its_oxygens_on_Hf": 0.39}}, "Si_O_Si_bridges": 41, "oxygens_on_one_Si": 14, "O_O_bonds": 0}, "structure_from_the_learned_potentials": {"cell_angstrom": [10.5, 10.5, 29.0], "elements": "O O O O O O O O O O Si O O Si O Si O Si Si Si O O Si O Si Si O O O O O O O O O Si Si Si Si O O O O Si Si Si Si O O O O O O Si O Si Si Si O Si Si O O O Si O O O O O O O Hf O O Hf O O O Hf Hf O Hf O Hf Hf Hf Hf O Hf O O Hf O O O Hf Hf Hf O O O O O O O O O O O O Hf Hf O Hf Hf O O O Hf O O Hf O O O O O Hf O O O O O O Hf O O Hf O O O O Hf Ta O O Ga Ta O O O Ga O Ga O Ta O O Ga O Ta O O O O O O", "tags": "000000101001100110010111001110000001011111110011010100101011101010111111111211222211112211212122112222211112221211221211111121212122122122112222111111111111111111111111", "positions_angstrom": [[5.554, 1.892, 6.124], [6.562, 4.452, 5.616], [10.26, 9.547, 7.562], [0.335, 1.472, 8.681], [4.855, 10.169, 7.489], [3.696, 0.195, 5.148], [2.999, 3.144, 11.307], [0.95, 10.071, 5.235], [0.627, 8.652, 12.465], [6.982, 8.707, 7.59], [5.445, 3.518, 6.419], [4.046, 7.916, 13.673], [5.835, 9.656, 9.777], [2.313, 3.588, 6.052], [0.058, 5.784, 7.827], [3.623, 7.098, 9.596], [3.868, 5.535, 10.086], [0.138, 5.9, 6.213], [1.889, 1.726, 8.284], [4.809, 7.359, 15.011], [4.656, 7.613, 8.394], [2.125, 7.098, 8.973], [4.77, 8.095, 12.215], [8.213, 7.226, 11.984], [2.177, 0.62, 5.608], [10.296, 10.442, 8.89], [7.752, 3.249, 9.234], [4.555, 3.017, 16.355], [7.275, 4.874, 12.838], [8.821, 9.131, 5.531], [3.919, 3.954, 5.961], [5.776, 3.847, 8.009], [0.394, 7.495, 5.863], [2.238, 0.575, 7.217], [6.264, 9.827, 5.348], [5.848, 0.104, 11.086], [7.304, 8.705, 5.976], [3.116, 1.543, 11.043], [0.807, 6.125, 9.226], [2.11, 0.525, 11.822], [8.748, 0.525, 9.225], [6.898, 5.524, 10.208], [3.748, 8.073, 10.919], [4.785, 1.872, 15.189], [7.601, 5.665, 6.059], [6.919, 4.729, 8.813], [9.735, 2.079, 12.534], [5.677, 9.465, 12.259], [7.612, 5.646, 7.681], [4.216, 5.9, 15.51], [9.173, 5.46, 5.612], [10.167, 0.539, 12.541], [2.057, 3.175, 7.6], [10.387, 9.056, 6.019], [0.46, 9.797, 10.187], [5.102, 0.3, 6.005], [7.088, 6.127, 11.735], [5.566, 8.991, 8.355], [1.393, 4.736, 9.89], [0.754, 10.088, 11.78], [8.206, 1.88, 10.007], [7.103, 7.134, 5.522], [10.371, 5.948, 13.21], [1.957, 2.213, 5.186], [2.702, 4.664, 10.841], [1.336, 4.87, 5.702], [5.645, 6.768, 12.001], [2.332, 5.418, 12.245], [4.607, 1.094, 11.344], [10.276, 6.807, 10.205], [2.907, 1.424, 9.461], [7.072, 1.165, 10.99], [4.788, 2.995, 18.532], [0.329, 3.115, 13.153], [8.199, 4.368, 19.779], [1.317, 7.224, 22.319], [6.491, 6.972, 18.308], [6.369, 1.632, 18.152], [8.317, 5.858, 23.795], [10.068, 4.559, 23.424], [4.82, 1.975, 22.322], [4.82, 5.855, 23.791], [9.965, 5.374, 19.768], [8.38, 1.694, 19.91], [1.324, 3.022, 18.495], [8.374, 7.996, 18.451], [6.566, 9.808, 23.421], [6.57, 4.562, 23.422], [8.232, 9.755, 15.456], [6.637, 0.306, 19.707], [6.566, 8.335, 22.029], [6.388, 4.201, 18.132], [1.316, 1.973, 22.324], [1.473, 7.033, 20.252], [1.316, 8.664, 23.844], [8.315, 0.606, 23.799], [4.876, 8.158, 18.253], [10.056, 0.336, 19.663], [10.065, 9.809, 23.422], [3.068, 3.084, 22.038], [10.068, 3.085, 22.036], [8.314, 8.664, 23.841], [4.821, 3.415, 23.849], [1.305, 1.756, 20.211], [1.277, 9.655, 19.991], [7.697, 3.682, 15.861], [4.766, 6.968, 20.157], [4.814, 0.606, 23.794], [10.068, 8.335, 22.032], [3.067, 8.336, 22.032], [6.371, 7.187, 14.581], [8.317, 7.223, 22.317], [3.061, 5.695, 19.735], [6.751, 9.494, 17.951], [4.816, 7.223, 22.318], [3.068, 4.559, 23.424], [3.133, 1.69, 18.259], [1.318, 5.854, 23.792], [8.353, 9.641, 19.904], [6.485, 5.538, 19.738], [0.768, 0.018, 15.506], [4.711, 4.419, 19.991], [1.277, 8.191, 18.593], [5.86, 0.736, 15.427], [8.318, 3.416, 23.849], [8.597, 1.268, 17.024], [10.065, 5.806, 21.837], [2.54, 9.79, 17.744], [8.318, 1.972, 22.324], [4.818, 1.683, 20.201], [1.317, 3.413, 23.852], [3.06, 0.557, 21.838], [1.419, 5.342, 15.438], [3.067, 5.808, 21.838], [10.063, 0.557, 21.839], [3.016, 0.322, 19.74], [4.817, 8.663, 23.845], [6.564, 0.557, 21.838], [8.083, 3.077, 18.036], [4.743, 9.71, 19.577], [1.314, 0.604, 23.796], [6.569, 5.807, 21.834], [6.57, 3.086, 22.035], [3.066, 9.81, 23.422], [1.192, 4.744, 13.598], [0.502, 1.166, 17.967], [8.59, 7.263, 16.625], [7.042, 0.298, 16.628], [3.047, 4.446, 15.89], [3.026, 7.154, 18.224], [3.382, 1.03, 15.158], [8.426, 2.229, 13.519], [10.047, 7.264, 11.933], [3.05, 4.347, 18.018], [7.73, 8.011, 15.315], [10.217, 6.858, 18.468], [7.212, 3.492, 14.112], [8.289, 6.855, 20.176], [10.015, 9.355, 17.976], [9.721, 10.418, 16.414], [2.92, 3.707, 14.233], [2.083, 0.83, 16.521], [10.004, 3.838, 18.182], [4.723, 8.344, 16.283], [9.332, 2.486, 11.042], [1.74, 2.765, 16.442], [5.485, 2.756, 13.978], [1.326, 4.498, 19.929]]}, "structure_after_r2SCAN": {"cell_angstrom": [10.5, 10.5, 29.0], "elements": "O O O O O O O O O O Si O O Si O Si O Si Si Si O O Si O Si Si O O O O O O O O O Si Si Si Si O O O O Si Si Si Si O O O O O O Si O Si Si Si O Si Si O O O Si O O O O O O O Hf O O Hf O O O Hf Hf O Hf O Hf Hf Hf Hf O Hf O O Hf O O O Hf Hf Hf O O O O O O O O O O O O Hf Hf O Hf Hf O O O Hf O O Hf O O O O O Hf O O O O O O Hf O O Hf O O O O Hf Ta O O Ga Ta O O O Ga O Ga O Ta O O Ga O Ta O O O O O O", "tags": "000000101001100110010111001110000001011111110011010100101011101010111111111211222211112211212122112222211112221211221211111121212122122122112222111111111111111111111111", "positions_angstrom": [[5.554, 1.892, 6.124], [6.562, 4.452, 5.616], [10.26, 9.547, 7.562], [0.335, 1.472, 8.681], [4.855, 10.169, 7.489], [3.696, 0.195, 5.148], [3.021, 3.157, 11.316], [0.95, 10.071, 5.235], [0.62, 8.671, 12.475], [6.982, 8.707, 7.59], [5.445, 3.518, 6.419], [4.011, 8.015, 13.608], [5.847, 9.668, 9.769], [2.313, 3.588, 6.052], [0.058, 5.784, 7.827], [3.622, 7.101, 9.583], [3.887, 5.546, 10.085], [0.138, 5.9, 6.213], [1.889, 1.726, 8.284], [4.808, 7.542, 14.949], [4.656, 7.613, 8.394], [2.122, 7.093, 8.974], [4.778, 8.134, 12.169], [8.198, 7.332, 11.92], [2.177, 0.62, 5.608], [10.296, 10.442, 8.89], [7.757, 3.271, 9.241], [4.554, 3.207, 16.25], [7.354, 4.966, 12.785], [8.821, 9.131, 5.531], [3.919, 3.954, 5.961], [5.776, 3.847, 8.009], [0.394, 7.495, 5.863], [2.238, 0.575, 7.217], [6.264, 9.827, 5.348], [5.857, 0.118, 11.071], [7.304, 8.705, 5.976], [3.11, 1.55, 11.046], [0.822, 6.099, 9.213], [2.08, 0.564, 11.83], [8.749, 0.533, 9.227], [6.888, 5.557, 10.187], [3.753, 8.103, 10.886], [4.778, 2.083, 15.065], [7.601, 5.665, 6.059], [6.919, 4.729, 8.813], [9.727, 2.096, 12.523], [5.727, 9.472, 12.238], [7.612, 5.646, 7.681], [4.221, 6.104, 15.49], [9.173, 5.46, 5.612], [10.138, 0.55, 12.544], [2.057, 3.175, 7.6], [10.387, 9.056, 6.019], [0.446, 9.798, 10.196], [5.102, 0.3, 6.005], [7.096, 6.202, 11.684], [5.566, 8.991, 8.355], [1.429, 4.693, 9.818], [0.739, 10.109, 11.783], [8.208, 1.892, 9.994], [7.103, 7.134, 5.522], [10.311, 5.971, 13.173], [1.957, 2.213, 5.186], [2.71, 4.661, 10.804], [1.336, 4.87, 5.702], [5.638, 6.789, 11.994], [2.253, 5.466, 12.156], [4.59, 1.067, 11.362], [10.296, 6.744, 10.223], [2.901, 1.431, 9.467], [7.062, 1.198, 10.976], [4.781, 3.202, 18.418], [0.336, 3.129, 13.132], [8.192, 4.581, 19.646], [1.312, 7.433, 22.187], [6.485, 7.183, 18.178], [6.365, 1.844, 18.037], [8.312, 6.067, 23.663], [10.062, 4.768, 23.292], [4.815, 2.184, 22.19], [4.815, 6.064, 23.659], [9.963, 5.582, 19.638], [8.371, 1.9, 19.823], [1.315, 3.229, 18.371], [8.366, 8.2, 18.305], [6.56, 10.016, 23.289], [6.565, 4.771, 23.29], [8.225, 9.984, 15.333], [6.636, 0.519, 19.586], [6.561, 8.544, 21.897], [6.375, 4.407, 18.016], [1.311, 2.182, 22.191], [1.457, 7.243, 20.12], [1.311, 8.873, 23.712], [8.31, 0.815, 23.666], [4.872, 8.379, 18.146], [10.04, 0.551, 19.526], [10.06, 10.018, 23.29], [3.063, 3.293, 21.906], [10.062, 3.294, 21.904], [8.309, 8.873, 23.709], [4.816, 3.624, 23.716], [1.306, 1.972, 20.084], [1.259, 9.864, 19.864], [7.725, 3.834, 15.798], [4.761, 7.185, 20.026], [4.809, 0.814, 23.662], [10.062, 8.544, 21.9], [3.062, 8.545, 21.9], [6.364, 7.361, 14.522], [8.312, 7.432, 22.185], [3.052, 5.905, 19.607], [6.735, 9.703, 17.838], [4.811, 7.432, 22.185], [3.063, 4.768, 23.292], [3.131, 1.892, 18.134], [1.313, 6.063, 23.66], [8.351, 9.845, 19.767], [6.479, 5.748, 19.606], [0.768, 0.215, 15.396], [4.701, 4.638, 19.874], [1.271, 8.4, 18.463], [5.882, 0.976, 15.314], [8.313, 3.625, 23.716], [8.604, 1.433, 16.986], [10.06, 6.015, 21.704], [2.549, 10.0, 17.633], [8.312, 2.181, 22.192], [4.811, 1.902, 20.077], [1.312, 3.622, 23.72], [3.055, 0.766, 21.705], [1.404, 5.471, 15.357], [3.062, 6.017, 21.706], [10.058, 0.766, 21.707], [2.997, 0.532, 19.613], [4.812, 8.872, 23.713], [6.559, 0.766, 21.706], [8.078, 3.294, 17.904], [4.732, 9.931, 19.46], [1.309, 0.813, 23.664], [6.564, 6.016, 21.702], [6.565, 3.295, 21.903], [3.061, 10.019, 23.29], [1.155, 4.795, 13.533], [0.525, 1.36, 17.847], [8.596, 7.511, 16.476], [7.039, 0.502, 16.524], [3.053, 4.642, 15.803], [3.02, 7.366, 18.106], [3.392, 1.222, 15.032], [8.423, 2.279, 13.51], [10.036, 7.306, 11.899], [3.043, 4.547, 17.912], [7.74, 8.238, 15.148], [10.213, 7.064, 18.337], [7.242, 3.601, 14.046], [8.289, 7.06, 20.043], [10.013, 9.56, 17.847], [9.718, 10.621, 16.291], [2.962, 3.888, 14.147], [2.093, 1.024, 16.398], [10.001, 4.041, 18.064], [4.717, 8.576, 16.18], [9.337, 2.495, 11.028], [1.744, 2.958, 16.329], [5.483, 2.96, 13.857], [1.324, 4.712, 19.804]]}, "run_times": ["melt and quench of 2 cells with the learned potential PET-MAD, 64 runs (168 atoms): 1,980 to 5,431 s each on 4 vCPUs (AMD EPYC, Intel Xeon).", "r²SCAN relaxation, 128 runs (168 atoms): 87 to 1,129 s each on 16 vCPUs (AMD EPYC, Intel Xeon).", "HSE06 single point, 4 runs (168 atoms): 411 to 964 s each on 16 vCPUs (AMD EPYC, Intel Xeon)."]}